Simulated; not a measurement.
{"formula": "FeGeAsO", "space_group": "P4/nmm", "property": "orbital make-up of the electronic states", "method": {"name": "r²SCAN+rVV10, with Löwdin's projections of the states", "program": "our DFT code", "known_error": "In our tests on 61 crystals, our DFT code and VASP agreed within 0.05 eV on a centre and 1 point on a share nine times in ten, but another choice of orbitals often changes a share by 10 to 60% of itself, and typically moves a centre by 0.1 eV, or by 0.3 for an early metal's d and 0.7 for a metal's p."}, "notes": ["Our DFT code projects the states on free atoms' orbitals, made orthogonal by Löwdin's method, and our own script averages over energy, so counts and shares are approximate.", "A shell's centre is the mean energy of the middle 80% of its filled states, over all its element's atoms, and its marks are the means around their 10% and 90% points. Its count includes its share of the bonds, so a formally empty shell has one too.", "What a shell has below the lowest energy that is counted, as in the 2s bands of N, O and F, is left out, so its count can be short.", "Energies are from the Fermi level, and states are counted down to −12 eV, or −17 for Ge 4s and As 4s. A shell may have gaps between its marks, so its centre is a mean and needn't be a level. Weight in a distant band can pull a mark far out, and the centre too.", "Densities of states are of both spins, and are converged to about 5%, except beside narrow peaks and in dips. Those at the Fermi level are averaged over about 0.1 eV, so beside a steep edge they take in its tail.", "The rest of the states lies in shells that aren't named, such as most elements' outer s, or in no orbital, as between the atoms. Most metals' empty p shells aren't projected on, so their neighbours' counts and shares take in part of that weight.", "The remaining notes are on the crystal's structure and ground state.", "r²SCAN+rVV10 can give a metal moments that are too large, or that the real one lacks, and can choose the wrong order."], "caution": "The crystal's structure or ground state is in some doubt; see the notes after the results.", "values": {"filled_shells": {"Fe 3d": {"electrons_per_atom": 6.2, "centre_eV": -4.06, "lower_mark_eV": -6.7, "upper_mark_eV": -1.3}, "Ge 4s": {"electrons_per_atom": 1.6, "centre_eV": -8.7, "lower_mark_eV": -14.5, "upper_mark_eV": -1.8}, "Ge 4p": {"electrons_per_atom": 1.8, "centre_eV": -4.28, "lower_mark_eV": -7.4, "upper_mark_eV": -1.2}, "As 4s": {"electrons_per_atom": 1.7, "centre_eV": -11.34, "lower_mark_eV": -14.5, "upper_mark_eV": -4.9}, "As 4p": {"electrons_per_atom": 3.2, "centre_eV": -4.36, "lower_mark_eV": -8.4, "upper_mark_eV": -2.0}, "O 2p": {"electrons_per_atom": 5.2, "centre_eV": -5.32, "lower_mark_eV": -7.4, "upper_mark_eV": -2.7}}, "states_at_the_fermi_level_per_eV_per_atom": 0.25, "mean_states_per_eV_per_atom_in_ranges_from_the_fermi_level": {"−1.5 to 0 eV": 0.25, "−0.3 to 0 eV": 0.18, "0 to 0.3 eV": 0.36, "0 to 1.5 eV": 0.74}, "shares_at_the_fermi_level_percent": {"Fe 3d": 50, "Ge 4p": 16, "As 4p": 13, "Ge 4s": 10, "O 2p": 4, "As 4s": 2, "the rest": 5}, "states_at_the_fermi_level_per_eV_per_atom_of_its_element": {"Fe 3d": 0.51, "Ge 4s": 0.1, "Ge 4p": 0.16, "As 4s": 0.022, "As 4p": 0.13, "O 2p": 0.036}}, "structure": {"origin_choice": 2, "cell": {"a": 4.118, "c": 8.888}, "sites": [["Fe", "2c", 0.25, 0.25, 0.4969], ["Ge", "2a", 0.75, 0.25, 0], ["As", "2c", 0.25, 0.25, 0.8326], ["O", "2b", 0.75, 0.25, 0.5]], "relaxed_in": "r²SCAN+rVV10", "starting_structure": "a calculated one from the Open Quantum Materials Database"}, "ground_state": {"method": "r²SCAN+rVV10", "program": "our DFT code", "energy_above_hull_meV_per_atom": 460, "magnetic_order": "antiferromagnetic"}, "notes_on_the_results": {"notes": ["Within 1.5 eV of the Fermi level the density of states, per eV and atom and averaged over about 0.1 eV, is highest (1.41) at +1.15 eV. Within 1.5 eV of the Fermi level it is lowest (0.075) at −1.45 eV.", "The remaining notes are on the crystal's structure and ground state.", "In its magnetic order, a distortion strains the crystal by up to 0.4%, which is averaged out in the structure that is given."]}, "run_times": {"this_property": ["Our DFT code, r²SCAN+rVV10 single point with density of states (16 atoms, 7×7×7 k-mesh, 12×12×12 k-mesh for the density of states, spin-polarised): 2.8 min on 16 vCPUs (AMD EPYC)."]}}